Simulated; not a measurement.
{"property": "migration barrier of a dopant or an impurity", "host": "Si2N2O", "host_structure": "orthorhombic", "guest": "Hf", "defect": "interstitial Hf", "charge": 2, "unpaired_electrons": 2, "choice_of_charge": "A rough first look in r²SCAN tried the charges +4, +3 and +2. This one was taken as the lowest of those over part of the gap. It needn't be the stable one at a given Fermi level.", "definition": "The highest point of the lowest path that was found on which the guest can travel without end in at least one direction, counted from the defect's lowest form (a form is a relaxed local minimum), at a fixed charge and spin. As for diffusion in equilibrium, the path needn't pass through that form, though a guest that starts there has to get out of it first. The guest may take a host atom's site while that atom stays beside it (within 3.3 Å for the lowest form, unless the path has a lower one, and about 4.7 Å on the way, or 0.3 Å more in the larger cell). It leaves out the energy to form the defect, and any trapping at others.", "method": "Plane-wave PAW DFT in our DFT code, on the host's r²SCAN lattice, with the supercell fixed and all atoms free. Forms were relaxed from many starts and joined by climbing-image elastic bands, in r²SCAN at 420 eV, in 80 sites with one mean-value k-point. The search then went on from its low forms and hops in 240 sites with the Γ point. In all it took 257 relaxations and 212 bands in r²SCAN. r²SCAN's barrier is from single points on the deciding structures, at 520 eV with one mean-value k-point. HSE06's adds to each of those the change from r²SCAN to HSE06 in the 80-site cell, where both relaxed the forms and the bands. HSE06 had no search of its own. The number of unpaired electrons was held, and a path on which it changes could be lower. A charged cell has a uniform background, and no correction, which would nearly cancel in a barrier. There is no zero-point, thermal, spin–orbit or added dispersion term.", "known_errors": "Against measured barriers of interstitials, r²SCAN missed 13 in covalent semiconductors, mostly silicon, by 0.11 eV on average (at worst 0.75 too low); 5 of H, Li and He in TiO₂, SnO₂ and In₂O₃ by 0.42 eV on average (at worst 1.15 too low); and 10 loosely measured ones, most in nitrides, by 0.43 eV on average (at worst 1.15 too low). HSE06 did about as well. None was of a halogen or in HfO₂, ZrO₂ or Al₂O₃, and a measured barrier can include trapping or be along a harder direction. The search can miss a lower form or path. A second one, with other random starts and twice the effort, moved 3 of 97 barriers by over 0.1 eV. VASP, on the same structures, came within 0.02 eV of 18 r²SCAN barriers of closed-shell defects in hosts with a gap, on average, and 0.11 at worst.", "migration_barrier_eV": {"r2SCAN": 1.24, "HSE06": 1.29}, "r2SCAN_barrier_is_for_travel": "along [0 0 1]", "directions": {"about": "These are r²SCAN's as relaxed, and those by extent count from form A. Directions and planes are in the conventional cell, and stand for their equivalents, which together may span more dimensions than one path does. All but the lowest had a lighter search, and so are upper bounds.", "r2SCAN_barriers_by_extent_of_travel_eV": {"along [0 0 1]": 1.24, "within the (1 0 0) plane": 3.79}}, "path": {"about": "Structures and energies here are r²SCAN's as relaxed, before the final single points, and energies count from form A. A letter stands for all of a form's copies by symmetry, and a hop may be taken either way. Up to five of the lowest forms are listed, with those on the path. Other atoms than those named may lie well off their sites.", "forms": {"A": {"r2SCAN_energy_eV": 0.0, "is": "Hf between the sites. Nearest to the guest are 2 O at 2.12 to 2.25 Å and 4 N at 2.46 to 2.52 Å."}, "B": {"r2SCAN_energy_eV": 0.49, "is": "Hf between the sites. Nearest to the guest are 1 O at 2.27 Å, 2 N at 2.33 to 2.34 Å and 3 O at 2.47 to 2.52 Å."}, "C": {"r2SCAN_energy_eV": 1.87, "is": "Hf between the sites. Nearest to the guest are 2 N at 2.17 to 2.30 Å, 2 O at 2.21 to 2.22 Å, 1 O at 2.50 Å and 1 N at 2.55 Å."}, "D": {"r2SCAN_energy_eV": 3.64, "is": "Hf on a site of Si, with a displaced Si atom 3.0 Å from it. Nearest to the guest are 3 N at 1.96 to 1.98 Å and 1 O at 2.04 Å."}, "E": {"r2SCAN_energy_eV": 3.98, "is": "Hf on a site of Si, with a displaced Si atom 2.9 Å from it. Nearest to the guest are 3 N at 1.95 to 1.99 Å and 1 O at 2.05 Å."}}, "hops": [{"hop": 1, "between": ["B", "A"], "largest_moves": "Hf by 2.2 Å", "r2SCAN_energies_along_it_eV": [0.49, 0.59, 0.93, 1.24, 0.41, 0.0], "is_the_highest": true, "its_moments_or_occupations_change_on_the_way": true}, {"hop": 2, "between": ["B", "A"], "largest_moves": "Hf by 1.1 Å", "r2SCAN_energies_along_it_eV": [0.49, 0.58, 0.39, 0.11, 0.0]}], "a_sequence_of_hops_that_repeats": [1, 2], "at_the_highest_saddle": "Nearest to the guest are 2 O at 2.10 to 2.22 Å and 2 N at 2.41 Å."}, "other_spins_with_energies_over_this_lowest_form": [{"unpaired_electrons": 0, "is_a_closed_shell": true, "lowest_form_eV": {"r2SCAN_in_the_smaller_cell": 0.34}, "top_of_its_path_eV": {"r2SCAN_in_the_smaller_cell": 1.69}}], "r2SCAN_as_relaxed_by_sites_in_the_supercell_eV": {"80": 1.21, "240": 1.25, "80, for the larger cell's form and saddle": 1.21}, "structures": {"about": "The cells are the host's r²SCAN ones. The atoms are those within 4.5 Å of the guest, in Å from it, as r²SCAN relaxed them. The saddle needn't lie beside the lowest form.", "space_group": "Cmc2_1 (36)", "conventional_cell_ang": [[8.884, 0.0, 0.0], [0.0, 5.501, 0.0], [0.0, 0.0, 4.856]], "supercell_ang": [[8.884, 11.003, 0.0], [8.884, -11.003, 0.0], [8.884, 0.0, -14.568]], "lowest_form": ["Hf 0.00 0.00 0.00", "O 0.00 2.03 0.62", "O 0.00 -1.29 -1.85", "N -1.85 -1.62 0.02", "N 1.85 -1.62 0.02", "N -2.31 1.01 0.00", "N 2.31 1.01 0.00", "Si -1.64 -1.58 -1.73", "Si 1.64 -1.58 -1.73", "Si -1.64 2.40 0.82", "Si 1.64 2.40 0.82", "Si -2.89 -0.44 0.81", "Si 2.89 -0.44 0.81", "O 0.00 -1.18 2.97", "Si -2.83 1.21 -1.68", "Si 2.83 1.21 -1.68", "N -2.50 -0.30 -2.44", "N 2.50 -0.30 -2.44", "N -2.51 -0.28 2.46", "N 2.51 -0.28 2.46", "O 0.00 -3.51 0.52", "Si -1.57 -3.20 0.78", "Si 1.57 -3.20 0.78", "Si -1.57 -1.53 3.23", "Si 1.57 -1.53 3.23", "N -1.92 2.46 -2.42", "N 1.92 2.46 -2.42", "N 1.98 2.48 2.47", "N -1.98 2.48 2.47", "N -1.97 3.84 0.01", "N 1.97 3.84 0.01", "N -1.95 -3.02 2.44", "N 1.95 -3.02 2.44", "N 1.97 -3.07 -2.44", "N -1.97 -3.07 -2.44"], "highest_saddle": ["Hf 0.00 0.00 0.00", "O 0.00 -1.70 1.22", "O 0.00 1.79 -1.31", "N 2.27 -0.53 0.61", "N -2.27 -0.53 0.61", "Si 1.63 2.09 -1.06", "Si -1.64 2.09 -1.06", "Si 1.65 -1.93 1.47", "Si -1.65 -1.93 1.47", "N -1.92 2.18 0.65", "N 1.91 2.18 0.65", "Si 2.87 -0.72 -1.05", "Si -2.87 -0.72 -1.05", "N 2.49 0.79 -1.79", "N -2.50 0.79 -1.79", "N 1.90 -1.95 -1.76", "N -1.90 -1.95 -1.76", "Si 2.85 0.95 1.43", "Si -2.85 0.95 1.43", "O 0.00 1.69 3.58", "N 2.01 -3.36 0.65", "N -2.01 -3.36 0.65", "O 0.00 -1.47 -3.69", "Si 1.58 -3.50 -1.02", "Si -1.59 -3.50 -1.02", "O 0.00 -3.80 -1.19", "N 2.49 0.77 3.09", "N -2.49 0.77 3.09", "O 0.00 4.02 1.16", "N 1.98 -1.99 3.11", "N -1.99 -1.99 3.11", "Si 1.57 -1.82 -3.47", "Si -1.57 -1.82 -3.47", "Si 1.57 3.71 1.42", "Si -1.57 3.71 1.42", "N 1.97 3.57 -1.79", "N -1.97 3.57 -1.80"]}, "warnings_in_any_run_including_those_set_aside": {"cutoff_below_recommended": "The cutoff of 420 eV is below the recommended 500 eV.", "changed_orbitals": "An atom's p, d or f electrons moved to other orbitals or atoms between two SCF runs.", "lost_moment": "At image 7 and image 8 and the last end point: An atom or the cell lost its initial magnetic moment.", "changed_spin": "The magnetic moment of an atom or the cell changed by 0.2 Bohr magnetons between two SCF runs.", "neb_electronic_states": "The barrier may be based on energies from two different electronic states.", "changed_order": "The magnetic order differs from the initial order or from that of an earlier SCF run.", "neb_end_point": "The first end point is at least 1.867 eV higher than another geometry on the same side of the energy maximum, so the barrier from this end point is underestimated."}, "run_times": ["a first look at one charge, with several r²SCAN relaxations side by side, in our DFT code (81 atoms): 264 s on 16 vCPUs (AMD EPYC).", "a stretch of the search, which is many r²SCAN relaxations and elastic bands, in our DFT code, 7 runs (81 to 241 atoms): 235 to 6,614 s each on 16 vCPUs (AMD EPYC, Intel Xeon).", "r²SCAN single point, in our DFT code, 6 runs (81 atoms): 11 to 31 s each on 16 vCPUs (AMD EPYC, Intel Xeon).", "r²SCAN single point, at the higher cutoff and on the finer mesh, in our DFT code, 2 runs (241 atoms): 90 to 100 s each on 16 vCPUs (AMD EPYC).", "relaxations in r²SCAN and then in HSE06, in our DFT code (81 atoms): 139 s on 16 vCPUs (AMD EPYC).", "elastic bands in r²SCAN and then in HSE06, with their ends' relaxations, in our DFT code (81 atoms): 1,175 s on 16 vCPUs (AMD EPYC).", "HSE06 single point, in our DFT code (81 atoms): 103 s on 16 vCPUs (AMD EPYC)."]}